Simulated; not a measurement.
{"material": "A free film of non-polar orthorhombic (Pbcn) HfO2 with (001) faces, 6 layers of cations thick, at its crystal's own lattice, bare", "series": ["A free film of HfO2, about 1.5 nm thick, at its crystal's own lattice, bare. What changes is the phase and its face.", "A free film of HfO2 with faces that come from the fluorite cube's {100}, 6 layers of cations thick, at its crystal's own lattice, bare. What changes is the phase and its face.", "A free film of a compound in the phase non-polar orthorhombic (Pbcn) with (001) faces, 6 layers of cations thick, at its crystal's own lattice, bare. What changes is the compound.", "A free film of non-polar orthorhombic (Pbcn) HfO2 with (001) faces, at its crystal's own lattice, bare. What changes is the thickness.", "A free film of non-polar orthorhombic (Pbcn) HfO2 with (001) faces, 6 layers of cations thick, at its crystal's own lattice, with both faces ended alike. What changes is the ending."], "method": "Plane-wave PAW DFT in VASP 6.6.1, with static nuclei and a 600 eV cutoff, on a neutral periodic film of Hf12O24 with 14 Å of vacuum and a dipole correction. It was cut from the crystal's r²SCAN+rVV10 structure (indexed on a cell of 4.899, 5.708 and 5.204 Å at 90.0°, 90.0° and 90.0°), with a face of 4.899 × 5.708 Å at 90.0°. Energies are on a 2×2 k-mesh that is shifted off Γ. Levels are on a 2×2 one with Γ, which can miss a band's edge, and so are HSE06's energies, as differences from r²SCAN+rVV10's. One-shot HSE06 is HSE06's energy and levels on r²SCAN+rVV10's orbitals, without self-consistency. There is no vibrational energy, substrate or electrode. The learned potential PET-MAD, with an electrostatic term of ours, relaxed 159 arrangements of a face on 1 cut between the layers of cations, with the inside held, and then 16 whole films. It also relaxed 4 starts made from the forms that like films take at another thickness or strain, in a smaller cell or in a like compound. With steps from PET-MAD, r²SCAN+rVV10 relaxed 2 structures, and this is the lowest that keeps the phase. The others ended +0.11 eV from it. No larger cell was searched, and no other phase unless this film or a like one fell into it. Every atom was free, with no symmetry. The other functionals' values are single points on that structure and on its crystal's. By our own marks, a film keeps its phase if at most a twentieth of its middle layers' bonds break, as few are new, and as vectors they lie within 0.35 Å of the crystal's on average. A bond that moves by over 1.2 Å counts as broken.", "known_errors": ["r²SCAN+rVV10's bare surface energies, as means over Wulff shapes, against 17 measured on oxides, nearly all by calorimetry on powders: 28% off on average (our mark is 25%), and 7 are too large in size; the changes between them are 79% off (mark 50%), and 37 of 49 go the right way. This missed our marks. The measurements disagree too: monoclinic ZrO2 has 3.45 J/m² by its heat of solution (Radha et al., 2009), and 1.93 by that of adsorbing water (Drazin and Castro, 2015).", "r²SCAN+rVV10's shifts of the outer atoms, against 18 from diffraction on TiO2, Al2O3, MgO and ZnO: 64% off on average (our mark is 40%), and 12 are too large in size; 16 of 18 have the right sign. This missed our marks.", "The crystals' ionisation energies in HSE06, one-shot or self-consistent, against 9 from photoemission on oxides and GaN: 7% off on average (our mark is 10%), and 3 are too large in size; the changes between them are 71% off (mark 50%), and 24 of 27 go the right way. This missed our marks.", "A search with twice the effort, from another seed, found a lower form, by over 0.02 J/m², in 0 of 40 bare films that keep their phase. The largest gain was 0.00 J/m², or 0% of their mean surface energy.", "The records give the forms so found, but a film with no such start may have missed as much.", "In PBEsol, Quantum ESPRESSO's energies for each area differ from VASP's by 1.1% on average, in 82 of our bare films.", "On average over the 348 of our bare HfO2 films that had both, one-shot HSE06 differs from self-consistent HSE06 by 0.3% in the energy for each area, +0.05 eV (+0.6%) in the ionisation energy and +0.13 eV (+2.5%) in the gap.", "Another code, our DFT code, with its own PAW files, puts the polar, antipolar and tetragonal crystals' r²SCAN+rVV10 energies over the monoclinic's within 2.1 meV per cation of VASP's, and within 3.5%."], "thickness_at_the_crystal's_density_nm": 1.56, "r²SCAN+rVV10_phase": "Of the 36 bonds that its middle has as cut, it has broken 0, and it has made 0 new. As vectors they lie 0.05 Å from the crystal's. The coordination there is 5.9. So it keeps its phase.", "energies": {"about": "The film's energy over that of its crystal, for the area of its two faces, so it's their mean.", "surface_energy_J_per_m2": {"r²SCAN+rVV10": 2.02, "r²SCAN": 1.796, "PBEsol": 1.667, "LDA": 1.869, "one-shot HSE06": 1.651, "HSE06": 1.646, "spread_as_percent_of_the_main_value": 19}, "the_compound's_usual_phase": "monoclinic (P2₁/c)", "the_film's_energy_over_that_phase's_crystal_meV_per_cation": {"r²SCAN+rVV10": 708.1, "r²SCAN": 615.2, "PBEsol": 618.0, "LDA": 728.5, "one-shot HSE06": 545.7, "HSE06": 544.4}, "its_own_crystal's_part_of_that_meV_per_cation": {"r²SCAN+rVV10": 120.4, "r²SCAN": 92.7, "PBEsol": 133.1, "LDA": 184.9, "one-shot HSE06": 65.4, "HSE06": 65.5}}, "r²SCAN+rVV10_stress": {"about": "The film's stress beyond its crystal's, as the mean of its two faces. It's positive where a face would shrink, and x is along the cell's first axis.", "surface_stress_N_per_m": {"xx": 1.12, "yy": -1.14, "xy": -0.01}}, "levels_eV": {"the_top's_vacuum_over_the_bottom's": {"r²SCAN+rVV10": 0.0, "r²SCAN": 0.0, "PBEsol": 0.0, "LDA": 0.0, "HSE06": 0.0}, "about_the_edges": "Against the vacuum beside each face. The film's own edges are its last filled and first empty levels, wherever in the film they lie. The crystal's edges are those of the bulk, placed by the mean potential at the middle layers' cations, so they leave out surface states and confinement.", "the_film's_own_edges": {"r²SCAN+rVV10": {"top": {"ionisation_energy": 6.85, "electron_affinity": 2.73}, "bottom": {"ionisation_energy": 6.85, "electron_affinity": 2.73}, "gap": 4.12}, "one-shot HSE06": {"top": {"ionisation_energy": 7.61, "electron_affinity": 2.38}, "bottom": {"ionisation_energy": 7.61, "electron_affinity": 2.37}, "gap": 5.23}, "HSE06": {"top": {"ionisation_energy": 7.57, "electron_affinity": 2.44}, "bottom": {"ionisation_energy": 7.57, "electron_affinity": 2.44}, "gap": 5.13}}, "the_crystal's_edges": {"r²SCAN+rVV10": {"top": {"ionisation_energy": 7.68, "electron_affinity": 2.3}, "bottom": {"ionisation_energy": 7.68, "electron_affinity": 2.3}, "gap": 5.38}, "one-shot HSE06": {"top": {"ionisation_energy": 8.43, "electron_affinity": 1.83}, "bottom": {"ionisation_energy": 8.43, "electron_affinity": 1.83}, "gap": 6.6}, "HSE06": {"top": {"ionisation_energy": 8.41, "electron_affinity": 1.93}, "bottom": {"ionisation_energy": 8.41, "electron_affinity": 1.93}, "gap": 6.48}}}, "r²SCAN+rVV10_structure": {"about": "Coordinations are Hoppe's effective ones, with their weighted bond lengths. An anion's charge is Bader's, with its hydrogens'. A face's anions are those down to 1.2 Å under its outer layer of cations.", "space_group_within_0.05_A": "P2_1/c", "its_cut_leaves_two_like_faces": true, "the_crystal": {"coordination": 5.9, "bond_A": 2.081, "bader_charge_e": 2.67, "anions": ["8 O on 3 cations at 2.09 Å, -1.33 e"]}, "layers_of_cations_from_the_top": {"coordination": [4.6, 5.9, 5.9, 5.9, 5.9, 4.6], "bond_A": [2.019, 2.076, 2.082, 2.082, 2.076, 2.019], "bader_charge_e": [2.59, 2.66, 2.67, 2.67, 2.66, 2.6]}, "spacings_between_them_A": [2.56, 2.629, 2.581, 2.629, 2.56], "their_changes_from_the_crystal's_percent": [-1.6, 1.0, -0.8, 1.0, -1.6], "each_face's_anions_and_any_foreign_ones_inside": {"top": ["2 O on 2 cations at 1.96 Å, -1.26 e", "2 O on 3 cations at 2.14 Å, -1.36 e"], "bottom": ["2 O on 2 cations at 1.96 Å, -1.26 e", "2 O on 3 cations at 2.14 Å, -1.36 e"]}, "cell_A": [[4.899, 0.0, 0.0], [0.0, 5.708, 0.0], [0.0, 0.0, 28.7]], "fractional_positions": {"O": "0.2348 0.5723 0.7560; 0.2655 0.0721 0.7558; 0.7857 0.1159 0.6990; 0.7145 0.6157 0.6989; 0.2811 0.3776 0.6646; 0.2185 0.8775 0.6646; 0.7282 0.3932 0.6042; 0.7714 0.8932 0.6042; 0.2211 0.1073 0.5768; 0.2788 0.6073 0.5767; 0.7714 0.1054 0.5140; 0.7285 0.6053 0.5140; 0.2713 0.3998 0.4860; 0.2283 0.8998 0.4860; 0.7210 0.3978 0.4233; 0.7786 0.8979 0.4232; 0.2284 0.1119 0.3958; 0.2716 0.6119 0.3958; 0.7814 0.1277 0.3354; 0.7186 0.6275 0.3354; 0.2854 0.3893 0.3011; 0.2140 0.8892 0.3010; 0.7342 0.9332 0.2442; 0.7651 0.4330 0.2440", "Hf": "0.4602 0.3294 0.7258; 0.0396 0.8292 0.7257; 0.9851 0.1705 0.6366; 0.5147 0.6705 0.6366; 0.0067 0.8213 0.5450; 0.4929 0.3213 0.5450; 0.5068 0.6839 0.4550; 0.9930 0.1838 0.4550; 0.4851 0.3346 0.3634; 0.0147 0.8346 0.3634; 0.9601 0.1760 0.2743; 0.5395 0.6757 0.2742"}}, "run_times": ["a crystal's r²SCAN+rVV10 relaxation in VASP, with steps from PET-MAD, 2 runs (12 atoms): 415 to 473 s each on 16 vCPUs (AMD EPYC).", "a search of the faces with the learned potential PET-MAD, 2 runs (36 atoms): 100 to 342 s each on 16 vCPUs (AMD EPYC).", "a film's r²SCAN+rVV10 relaxation in VASP, with steps from PET-MAD, 2 runs (36 atoms): 422 to 508 s each on 16 vCPUs (AMD EPYC, Intel Xeon).", "relaxations with the learned potential PET-MAD (36 atoms): 29 s on 8 vCPUs (AMD EPYC).", "a film's single points in VASP, in r²SCAN+rVV10, r²SCAN, PBEsol and the LDA, with Bader's charges by critic2 (36 atoms): 571 s on 16 vCPUs (AMD EPYC).", "a film's one-shot HSE06 single point in VASP, after one in r²SCAN+rVV10 (36 atoms): 328 s on 16 vCPUs (AMD EPYC).", "a film's HSE06 single point in VASP, after one in r²SCAN+rVV10 (36 atoms): 1,386 s on 32 vCPUs (AMD EPYC).", "a crystal's single points in VASP, in r²SCAN+rVV10, r²SCAN, PBEsol and the LDA, with Bader's charges by critic2 (12 atoms): 202 s on 8 vCPUs (AMD EPYC).", "a crystal's one-shot HSE06 single point in VASP, after one in r²SCAN+rVV10, 3 runs (12 atoms): 113 to 192 s each on 8 vCPUs (AMD EPYC).", "a crystal's HSE06 single point in VASP, after one in r²SCAN+rVV10 (12 atoms): 413 s on 16 vCPUs (Intel Xeon).", "a crystal's single points in VASP, in r²SCAN+rVV10, r²SCAN, PBEsol and the LDA, with Bader's charges by critic2, 2 runs (12 atoms): 176 to 228 s each on 16 vCPUs (AMD EPYC).", "a crystal's HSE06 single point in VASP, after one in r²SCAN+rVV10, 2 runs (12 atoms): 583 to 905 s each on 32 vCPUs (AMD EPYC)."]}